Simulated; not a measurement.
{"formula": "NiRh2", "space_group": "Cmcm", "property": "magnetic ground state among collinear orders", "method": {"name": "r²SCAN", "program": "dft", "known_error": "On metals of V to Ni other than oxides and halides in our tests, it told rightly whether a magnet has a net moment or is an antiferromagnet in 82 of 96, made strong magnets' net moments 14% too large on average, and gave moments to 13 of 22 that have no magnetic order. Its competing phases and elements may have used any of our builds. Put on one zero, their energies agreed within 0.13 meV per atom in nine of ten, but about one magnetic run in fifty ended in another state."}, "notes": ["The moments are spins alone, and a site's is that within a sphere whose radius is about 0.4 of its atom's shortest bond.", "A label such as Rh1 counts that element's sites, in the structure's order.", "The polarisation is averaged over about 0.1 eV.", "Moments that are too large can reverse the polarisation's sign, as they do in iron.", "In our tests r²SCAN made most magnetic metals' net moments too large, a few by over half. A weak moment can be several times too large, and even a large one may not be real."], "caution": "Some of these results are doubtful; see the notes after them.", "values": {"magnetic_order": "ferromagnetic", "kind_of_order_is_decided_in_this_method": true, "net_moment_μB_per_formula_unit": 2.22, "magnetisation_T": 0.67, "site_moments_μB": {"Ni": 0.97, "Rh1": 0.67, "Rh2": 0.68}, "spin_polarisation_at_fermi_level_percent": 8, "list_of_orders": [{"order": "parallel spins", "energy_meV_per_magnetic_atom": 0}, {"order": "spins opposed in all of the Ni–Ni pairs at 2.60 Å, none at 3.71 Å, none of the Ni–Rh1 pairs at 3.79 Å and all of the Ni–Ni pairs at 5.91 Å (0.7 μB on Ni and 0.3 to 0.6 μB on Rh)", "energy_meV_per_magnetic_atom": 11.0}, {"order": "spins opposed in all of the Ni–Ni pairs at 2.60 Å, none at 3.71 Å, none of the Ni–Rh1 pairs at 3.79 Å and all of the Ni–Ni pairs at 5.91 Å (0.7 μB on Ni and 0.3 to 0.5 μB on Rh)", "energy_meV_per_magnetic_atom": 11.0}]}, "structure": {"cell": {"a": 3.712, "b": 11.225, "c": 3.718}, "sites": [["Ni", "4c", 0, 0.0807, 0.25], ["Rh", "4c", 0, 0.4186, 0.25], ["Rh", "4c", 0, 0.752, 0.25]], "relaxed_in": "r²SCAN", "starting_structure": "a calculated one from the Alexandria database"}, "ground_state": {"method": "r²SCAN", "program": "dft", "energy_above_hull_meV_per_atom": 39}, "notes_on_the_results": {"notes": ["By their coarse meshes of k-points, the list's energies can be several meV off.", "This is the lowest state found from 33 collinear starts. The list's distances and energies, per Ni or Rh atom, are from rougher runs with fewer k-points, on the structure relaxed from parallel spins. With the two compared states relaxed and with the full k-points, the best other state lies 11.0 meV per Ni or Rh atom higher. The list leaves out further states, from +11.4 up."]}}